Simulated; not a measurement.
{"formula": "SrAgGa2Sn", "space_group": "Imm2", "property": "orbital make-up of the electronic states", "method": {"name": "r²SCAN, with Löwdin's projections of the states", "program": "our DFT code", "known_error": "In our tests on 61 crystals, our DFT code and VASP agreed within 0.05 eV on a centre and 1 point on a share nine times in ten, but another choice of orbitals often changes a share by 10 to 60% of itself, and typically moves a centre by 0.1 eV, or by 0.3 for an early metal's d and 0.7 for a metal's p."}, "notes": ["Our DFT code projects the states on free atoms' orbitals, made orthogonal by Löwdin's method, and our own script averages over energy, so counts and shares are approximate.", "A shell's centre is the mean energy of the middle 80% of its filled states, over all its element's atoms, and its marks are the means around their 10% and 90% points. Its count includes its share of the bonds, so a formally empty shell has one too.", "Energies are from the Fermi level, and states are counted down to −12 eV, or −17 for Ga 4s, Ga 4p, Sn 5s and Sn 5p. A shell may have gaps between its marks, so its centre is a mean and needn't be a level. Weight in a distant band can pull a mark far out, and the centre too.", "Densities of states are of both spins, and are converged to about 5%, except beside narrow peaks and in dips. Those at the Fermi level are averaged over about 0.1 eV, so beside a steep edge they take in its tail.", "The rest of the states lies in shells that aren't named, such as most elements' outer s, or in no orbital, as between the atoms. Most metals' empty p shells aren't projected on, so their neighbours' counts and shares take in part of that weight.", "The empty d shell of Sr is projected on for the shares, and not for the counts.", "The d shell of Sr is wide enough to take in part of the neighbours' states, so its weight at the Fermi level can be too high.", "These states are calculated without spin–orbit coupling, which would split Sn 5p."], "values": {"filled_shells": {"Ag 4d": {"electrons_per_atom": 9.8, "centre_eV": -5.23, "lower_mark_eV": -6.0, "upper_mark_eV": -4.2}, "Ga 4s": {"electrons_per_atom": 1.2, "centre_eV": -6.67, "lower_mark_eV": -9.5, "upper_mark_eV": -2.2}, "Ga 4p": {"electrons_per_atom": 2.4, "centre_eV": -3.24, "lower_mark_eV": -7.8, "upper_mark_eV": -0.8}, "Sn 5s": {"electrons_per_atom": 1.4, "centre_eV": -7.74, "lower_mark_eV": -9.7, "upper_mark_eV": -3.0}, "Sn 5p": {"electrons_per_atom": 3.2, "centre_eV": -2.77, "lower_mark_eV": -6.5, "upper_mark_eV": -0.7}}, "states_at_the_fermi_level_per_eV_per_atom": 0.23, "mean_states_per_eV_per_atom_in_ranges_from_the_fermi_level": {"−1.5 to 0 eV": 0.39, "−0.3 to 0 eV": 0.28, "0 to 0.3 eV": 0.21, "0 to 1.5 eV": 0.33}, "shares_at_the_fermi_level_percent": {"Ga 4p": 33, "Sn 5p": 25, "Sr 4d": 20, "Ga 4s": 8, "Ag 4d": 4, "Sn 5s": 2, "the rest": 8}, "states_at_the_fermi_level_per_eV_per_atom_of_its_element": {"Sr 4d": 0.23, "Ag 4d": 0.049, "Ga 4s": 0.048, "Ga 4p": 0.19, "Sn 5s": 0.022, "Sn 5p": 0.29}}, "structure": {"cell": {"a": 4.488, "b": 4.546, "c": 11.443}, "sites": [["Sr", "2a", 0, 0, 0], ["Ag", "2b", 0, 0.5, 0.2356], ["Ga", "2a", 0, 0, 0.615], ["Ga", "2b", 0, 0.5, 0.7321], ["Sn", "2a", 0, 0, 0.3788]], "relaxed_in": "r²SCAN", "starting_structure": "a calculated one from the Alexandria database"}, "ground_state": {"method": "r²SCAN", "program": "our DFT code", "energy_above_hull_meV_per_atom": 29, "magnetic_order": "none"}, "notes_on_the_results": {"notes": ["Within 1.5 eV of the Fermi level the density of states, per eV and atom and averaged over about 0.1 eV, is highest (0.57) at −1.40 eV. Within 1.5 eV of the Fermi level it is lowest (0.19) at +0.25 eV."]}, "run_times": {"this_property": ["Our DFT code, r²SCAN single point with density of states, 2 runs (5 atoms, 9×9×9 k-mesh, 16×16×16 k-mesh for the density of states): 32 to 36 s each on 16 vCPUs (AMD EPYC).", "Of these, the runs added for the analysis of the shells (methods run: r²SCAN) used 8.5 vCPU-minutes.", "Of these, the runs added for the analysis of the Fermi level (methods run: r²SCAN) used 9.6 vCPU-minutes.", "A calculation may also rest on runs that weren't added for it."]}}